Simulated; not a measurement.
{"property": "XPS core-level shifts at a defect", "host": "fluorite CaF₂", "formula": "CaF2", "space_group": "Fm-3m", "defect": "La on a site of Ca next to a vacancy of F", "symbol": "La_Ca–v_F(0)", "charge": 0, "series": ["Core-level shifts of the host's atoms around a guest on a site of Ca next to a vacancy of F in fluorite CaF₂"], "method": "Every value is calculated by DFT, and not measured, in the plane-wave PAW program VASP 6.6.1. The cell has 120 sites, on a lattice from r²SCAN in our DFT code, with one mean-value k-point, a cutoff of 410 eV and the PAW files Ca_sv, F and La. The start is the lowest state of this charge in an earlier search of many sites, shapes and spins, in r²SCAN and HSE06. Its relaxation is in the meta-GGA r²SCAN, as a closed shell. That state's bonds, charges and core levels are used to choose at most three atoms, within 5.5 Å of the defect. On that structure, r²SCAN, the screened hybrid HSE06 and the GGA PBEsol give each one's binding energy as the difference of two total energies (ΔSCF), without and with a whole core hole. Its electron leaves the cell, the valence electrons relax, and the atoms and the other core electrons are held. The hole has no spin, and there is no spin–orbit coupling. Such an energy holds a constant of the PAW file, so only its shift is given, from a reference in the same supercell. Our own code aligns each cell with the perfect one by its far atoms' core levels, and takes out the potential of a charged defect's images, as Kumagai and Oba's point charges (Phys. Rev. B 89, 195205) in the crystal's calculated static permittivity. Bader charges are from critic2, with the smooth valence density summed in the whole density's basins, so they can differ from all-electron ones. The warm-ups start from neutral atoms' density, which in a charged cell draws a harmless warning from VASP's mixer (BRMIX).", "definitions": "A positive shift is to a higher binding energy. It's that between two peaks of one sample, with one Fermi level, in the limit of few defects. A defect that moves the Fermi level also moves all the peaks together, which isn't counted. A charged defect's own potential is counted, with no screening by free carriers or by a nearby defect of the other sign. The initial-state part is from the Kohn–Sham core level in the ground state, and the screening part is the rest, which is negative where the electrons screen the hole better than at the reference. The final state is the one that an SCF with a closed shell reached, and there are no satellites, widths or intensities. Few atoms lie beside a dilute defect, so a shift doesn't show that its peak could be seen. A small v is a vacancy.", "lab_check": "This method missed its lab check, whose mark was a mean miss of 25%. On 36 shifts of a host's atom with one or two known bonds changed, r²SCAN's mean miss was 0.63 eV, or 56% of the measured shifts' mean size (59% in HSE06 and 52% in PBEsol). Of the 34 that were measured at 0.3 eV or more, it gave 33 the right sign and 1 almost no shift, but it gave the smaller shift of Si–H in silicon the wrong sign. All are lines of O, C, Si, Ge or As, so no metal's line was checked, and none was measured at a lone defect in a bulk crystal. They are of the same bond at a surface, at an interface or in a film, where its strain, screening and charge differ. Our shift was too large in 13 of the 14 where our defect was charged (mostly O–H), and too small in 15 of the 22 where it was neutral. On 6 shifts between two forms of a guest, mostly in heavily doped or implanted samples, r²SCAN's mean miss was 2.55 eV (89%), with every sign right. Most of that miss is from two shifts in SiO₂ between forms of opposite charge, which it made about 2.5 times too large.", "known_error": "In our tests in r²SCAN, a cell about twice as large moved 35 shifts at 16 charged defects by a mean 0.02 eV (1.5% of their mean size) and at most 0.08, and 12 shifts at 6 neutral ones by a mean 0.04 eV (6%) and at most 0.15, at a deep defect in silicon. A cutoff of 600 eV with harder PAW files for the light elements moved 20 shifts by a mean 0.01 eV (0.7%). Like atoms' core levels in the perfect cells differ by up to 0.04 eV, and mostly by under 0.01, so a shift of under 0.1 eV means little. Searching 61 defects again, with three times the random moves, found a lower state at 7 of their 183 stable charges (4%).", "notes": ["La's own line isn't given, as charge that falls into its 4f shell splits that line."], "lines": [{"line": "F 1s", "atom": "F8", "which": "the F whose bonds the defect changes most, or one of several such, which is on or near a site of its own, 2.4 Å from the nearest part of the defect", "neighbours_in_r²SCAN": "3 Ca at 2.39 Å and 1 La at 2.42 Å", "Bader_charge_in_r²SCAN_e": -0.84, "against": "the line of F in the perfect crystal", "shift_eV": {"r²SCAN": 0.23, "HSE06": 0.27, "PBEsol": 0.22}, "agreement_between_methods": "The three methods agree on the sign. They span 0.05 eV, or 21% of their mean size.", "parts_in_r²SCAN_eV": {"initial_state": 0.49, "screening": -0.26}, "alignment_and_images_included_in_r²SCAN_eV": 0.11, "reference_sites_in_r²SCAN": [{"neighbours": "4 Ca at 2.35 Å", "Bader_charge_e": -0.85}]}, {"line": "Ca 2p", "atom": "Ca2", "which": "the Ca whose bonds the defect changes most, or one of several such, which is on or near a site of its own, 2.3 Å from the nearest part of the defect", "neighbours_in_r²SCAN": "7 F at 2.35 to 2.45 Å", "Bader_charge_in_r²SCAN_e": 1.58, "against": "the line of Ca in the perfect crystal", "no_value": {"r²SCAN": "With the core hole, the far atoms feel about half of the usual charge or less, by a rough test of ours. So unless a filled defect level is only polarised, the valence band may have given the defect much of an electron, leaving a hole spread over the cell, whose energy this cell can't give."}}], "structure_in_r²SCAN": {"shape": "One La lies on an 8-fold site of Ca, with 7 F at 2.40 to 2.54 Å. A 4-fold site of F is empty, 2.27 Å from the La.", "largest_force_eV_per_Å": 0.03, "triplet_above_the_closed_shell_at_this_structure_and_k_point_eV": 0.7, "nearest_and_most_shifted_atoms": {"columns": "atom, x, y and z (Å from the defect's middle), Bader charge (e), and initial-state shift (eV; Ca 2p and F 1s) from its own site in the perfect crystal, or for one of the defect's own atoms from its reference", "rows": ["La1 0.655 0.654 0.654 +1.31 –", "Ca2 -2.015 -2.019 0.654 +1.58 -0.31", "Ca3 -2.015 0.653 -2.019 +1.58 -0.31", "Ca4 0.656 -2.019 -2.018 +1.58 -0.30", "F5 -0.660 2.172 -0.659 -0.85 +0.42", "F6 -0.661 -0.660 2.171 -0.85 +0.42", "F7 2.174 -0.662 -0.662 -0.85 +0.42", "F8 2.087 -0.684 2.080 -0.84 +0.49", "F9 2.088 2.079 -0.685 -0.84 +0.48", "F10 -0.683 2.083 2.085 -0.84 +0.48", "F11 2.114 2.122 2.121 -0.85 +0.33", "F12 -3.445 -0.664 -0.665 -0.87 -0.13", "F13 -0.665 -3.451 -0.667 -0.87 -0.14", "F14 -0.666 -0.668 -3.452 -0.87 -0.14", "F15 -0.646 2.066 -3.364 -0.85 -0.04", "F16 -3.362 2.070 -0.653 -0.85 -0.04"]}, "primitive_cell_Å": ["2.7193 -2.7193 0.0000", "-2.7193 0.0000 -2.7193", "2.7193 2.7193 0.0000"], "supercell_matrix": [[-4, -3, -1], [-2, 2, 1], [-2, -3, -4]], "nearest_image_Å": 12.8}, "run_times": ["r²SCAN relaxation in VASP, with core levels and a triplet's single point (119 atoms): 480 s on 16 vCPUs (Intel Xeon).", "r²SCAN relaxation of the perfect cell in VASP, with core levels (120 atoms): 213 s on 16 vCPUs (AMD EPYC).", "r²SCAN single point in VASP, and its Bader charges in critic2, 2 runs (119 to 120 atoms): 225 to 239 s each on 16 vCPUs (AMD EPYC, Intel Xeon).", "r²SCAN single points without a core hole and with each, in VASP, from a semilocal warm-up, 3 runs (119 to 120 atoms): 444 to 1,132 s each on 16 vCPUs (AMD EPYC, Intel Xeon).", "HSE06 single point without a core hole, in VASP, from a semilocal warm-up, 2 runs (119 to 120 atoms): 981 to 1,041 s each on 16 vCPUs (AMD EPYC).", "HSE06 single point with a core hole, in VASP, from a semilocal warm-up, 2 runs (119 to 120 atoms): 835 to 1,495 s each on 16 vCPUs (AMD EPYC, Intel Xeon).", "PBEsol single points without a core hole and with each, in VASP, from a semilocal warm-up, 2 runs (119 to 120 atoms): 162 to 408 s each on 16 vCPUs (Intel Xeon).", "PBEsol single point without a core hole, in VASP, from a semilocal warm-up (120 atoms): 163 s on 16 vCPUs (AMD EPYC)."]}